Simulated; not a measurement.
{"material": "amorphous Si₀.₉Nb₀.₁O₂.₀₅ on GaN", "family": "amorphous insulators on GaN and silicon carbide", "design": {"channel": "GaN", "host": "Si", "guest": "Nb", "share": 0.1, "nitrogen": 0}, "what": "one cell of amorphous Si₀.₉Nb₀.₁O₂.₀₅", "formula": "Nb4O76Si33", "method": "Quenched from the melt with the learned potential PET-MAD, which also gave the vibrations, and relaxed with its cell in r²SCAN (our DFT code). The gap with vibrations is from one snapshot, so its difference from the gap at rest is noisy. A gap is at Γ. It passes over one filled level for every 20 anions, and up to as many empty ones that are spread over fewer than ten atoms. The optical permittivity is from r²SCAN in VASP.", "check_against_measurements": {"summary": "Barriers for holes were compared with 18 photoemission values from three groups, mostly of simple oxides on GaN. A change of insulator within one group's values was 0.63 eV off, against 1.03 eV for predicting no change, but among the metal oxides alone it was hardly better than predicting no change. Barriers for electrons failed the same check (1.6 eV off, no better than no change), and oxynitrides, the interface's own dipole and the other properties are unchecked.", "properties": {"barrier for holes": {"bar": "missed, with an error in a change of 0.63 eV, where 0.5 was allowed and predicting no change gives 1.03", "least_change_taken_as_resolved": "0.65 eV"}}, "failed": {"barrier for electrons": "an error in a change of 1.63 eV, against a bar of 0.50 and 1.60 for predicting no change"}}, "known_limit": "Against 12 measured cases on GaN and SiC, ten of this method's conduction edges were within about 0.8 eV, as often high as low. MgO's was about 3 eV too low, and that of an oxide of Al and Ti 1.5 eV too high. So a change in the barrier for electrons between insulators was no better than predicting none.", "caveats": ["By our own rule, a cell is partly crystallised if its cations' strongest Bragg peak is over half a perfect crystal's. Glassy ones have 0.15 to 0.4 of it, and some lie between.", "The hybrid's gaps of these glasses can miss those of real films by about 2 eV either way. Silica's is 9.9 eV against a measured 8.9 (Afanas'ev and Stesmans, 2000), and MgO's barriers on GaN are 2.3 eV for holes and 0.1 for electrons, against a measured 1.2 and 2.8 (Supardan and colleagues, 2019)."], "quench_ps": 13.8, "partly_crystallised": false, "density_g_cm3": 2.424, "optical_permittivity_zz": 2.297, "gap_ev": {"r2scan": 4.415, "hse06": 5.561, "dielectric_dependent_pbe0": 8.168, "dielectric_dependent_pbe0_with_vibrations": 8.324}, "cations": {"Nb": {"anions_around": 4.75, "median_bond_angstrom": 1.961}, "Si": {"anions_around": 4.0, "median_bond_angstrom": 1.624}}, "largest_force_left_ev_angstrom": 0.022, "structure_from_learned_potential": {"lattice_angstrom": [[12.028, 0.0, 0.0], [0.0, 12.028, 0.0], [0.0, 0.0, 12.028]], "sites_fractional": [["O", 0.018, 0.1552, 0.3298], ["Si", 0.9347, 0.0631, 0.6406], ["Si", 0.1245, 0.9067, 0.0168], ["Nb", 0.204, 0.5283, 0.0535], ["Si", 0.3653, 0.5404, 0.6541], ["O", 0.6841, 0.3988, 0.2183], ["O", 0.2056, 0.2747, 0.2828], ["O", 0.5063, 0.0694, 0.2128], ["Si", 0.405, 0.6408, 0.8765], ["O", 0.9438, 0.9403, 0.5858], ["O", 0.7175, 0.9433, 0.553], ["O", 0.5495, 0.5687, 0.2633], ["Si", 0.7068, 0.2968, 0.8378], ["O", 0.3058, 0.0058, 0.2536], ["O", 0.7256, 0.9586, 0.7866], ["O", 0.6424, 0.9977, 0.359], ["O", 0.8007, 0.8186, 0.9323], ["O", 0.9658, 0.674, 0.8772], ["O", 0.6959, 0.5793, 0.0992], ["Nb", 0.5142, 0.5669, 0.4249], ["O", 0.2869, 0.9184, 0.4587], ["Si", 0.24, 0.2691, 0.1551], ["Nb", 0.3108, 0.2886, 0.7868], ["Si", 0.8132, 0.3634, 0.1974], ["O", 0.3371, 0.7754, 0.1266], ["O", 0.4141, 0.6688, 0.4175], ["O", 0.0101, 0.8534, 0.9766], ["O", 0.3621, 0.64, 0.7494], ["O", 0.8237, 0.0996, 0.2127], ["Si", 0.517, 0.4257, 0.948], ["O", 0.3362, 0.1791, 0.1248], ["Si", 0.8874, 0.4231, 0.6928], ["Si", 0.0761, 0.2689, 0.6001], ["O", 0.3935, 0.9701, 0.0496], ["O", 0.0277, 0.1424, 0.5876], ["O", 0.302, 0.5892, 0.9556], ["O", 0.2246, 0.7661, 0.3207], ["Si", 0.1545, 0.6114, 0.5302], ["O", 0.8499, 0.9035, 0.3878], ["Si", 0.7572, 0.5028, 0.4962], ["O", 0.8564, 0.5095, 0.9648], ["Si", 0.2187, 0.7662, 0.1906], ["O", 0.8092, 0.5059, 0.6222], ["Si", 0.534, 0.1892, 0.6729], ["Si", 0.5822, 0.3178, 0.4476], ["O", 0.4366, 0.0727, 0.4174], ["O", 0.516, 0.4492, 0.0807], ["O", 0.8591, 0.2967, 0.3052], ["O", 0.6749, 0.9993, 0.0045], ["Si", 0.1208, 0.1709, 0.9739], ["Si", 0.7597, 0.9454, 0.9177], ["O", 0.3419, 0.4256, 0.724], ["O", 0.6674, 0.599, 0.4723], ["O", 0.8696, 0.0246, 0.9573], ["O", 0.1768, 0.2789, 0.69], ["O", 0.6087, 0.2393, 0.7707], ["Si", 0.3126, 0.0287, 0.3885], ["O", 0.2231, 0.2107, 0.8966], ["O", 0.5028, 0.5502, 0.8909], ["O", 0.8213, 0.1097, 0.4267], ["O", 0.2642, 0.399, 0.1155], ["O", 0.6192, 0.202, 0.0932], ["O", 0.1717, 0.6413, 0.1512], ["O", 0.0011, 0.2072, 0.9233], ["O", 0.5976, 0.2119, 0.364], ["O", 0.4172, 0.3431, 0.9051], ["O", 0.1221, 0.0393, 0.0003], ["O", 0.5798, 0.0644, 0.658], ["Si", 0.8283, 0.567, 0.0851], ["Si", 0.9692, 0.607, 0.4734], ["Si", 0.1335, 0.2093, 0.3761], ["O", 0.9658, 0.3422, 0.622], ["O", 0.2157, 0.1142, 0.4224], ["O", 0.961, 0.0644, 0.7733], ["O", 0.4783, 0.535, 0.5885], ["O", 0.233, 0.8593, 0.9508], ["O", 0.1896, 0.7414, 0.5393], ["Si", 0.9661, 0.5411, 0.8955], ["Si", 0.5466, 0.0901, 0.3395], ["Si", 0.6079, 0.4991, 0.168], ["Si", 0.3541, 0.845, 0.0115], ["O", 0.4903, 0.4039, 0.4037], ["O", 0.0355, 0.5809, 0.5926], ["O", 0.7012, 0.3814, 0.4716], ["O", 0.5405, 0.264, 0.5647], ["O", 0.8051, 0.1071, 0.6493], ["O", 0.7991, 0.3516, 0.7626], ["O", 0.9715, 0.4782, 0.7811], ["O", 0.9249, 0.7333, 0.4883], ["O", 0.7822, 0.1933, 0.894], ["O", 0.116, 0.2986, 0.475], ["Si", 0.8823, 0.1642, 0.3179], ["Si", 0.9057, 0.1269, 0.8774], ["Nb", 0.7441, 0.1391, 0.0764], ["Si", 0.7049, 0.0158, 0.6653], ["O", 0.8919, 0.6875, 0.0815], ["O", 0.8269, 0.2821, 0.091], ["O", 0.0903, 0.5983, 0.4066], ["O", 0.4268, 0.7658, 0.9272], ["O", 0.1383, 0.8642, 0.1446], ["O", 0.8789, 0.4818, 0.1769], ["Si", 0.3864, 0.0557, 0.1557], ["Si", 0.7553, 0.9893, 0.4301], ["O", 0.0779, 0.5044, 0.9689], ["O", 0.1277, 0.2373, 0.0893], ["Si", 0.916, 0.76, 0.9688], ["O", 0.4049, 0.1875, 0.718], ["Si", 0.9482, 0.8641, 0.4717], ["Si", 0.1928, 0.8265, 0.436], ["O", 0.0708, 0.8826, 0.4195], ["O", 0.2567, 0.54, 0.5729], ["O", 0.8724, 0.5278, 0.426], ["O", 0.6426, 0.3807, 0.9196]]}, "structure_after_r2scan": {"lattice_angstrom": [[11.732, -0.01, -0.081], [-0.01, 11.901, -0.388], [-0.081, -0.388, 12.353]], "sites_fractional": [["O", 0.0248, 0.1654, 0.3234], ["Si", 0.9344, 0.0861, 0.6279], ["Si", 0.1193, 0.9043, 0.0402], ["Nb", 0.2034, 0.518, 0.0561], ["Si", 0.3642, 0.528, 0.6623], ["O", 0.6797, 0.4006, 0.2209], ["O", 0.215, 0.2803, 0.2858], ["O", 0.5111, 0.0699, 0.2063], ["Si", 0.4039, 0.6279, 0.8848], ["O", 0.9528, 0.9564, 0.5827], ["O", 0.723, 0.9434, 0.5266], ["O", 0.5298, 0.558, 0.2733], ["Si", 0.7069, 0.2883, 0.8312], ["O", 0.3061, 0.0093, 0.2511], ["O", 0.7027, 0.9289, 0.7536], ["O", 0.6521, 0.9931, 0.3385], ["O", 0.8036, 0.8042, 0.9055], ["O", 0.9898, 0.6737, 0.9209], ["O", 0.6773, 0.5821, 0.1123], ["Nb", 0.5039, 0.5568, 0.4331], ["O", 0.3024, 0.9229, 0.4509], ["Si", 0.2458, 0.2744, 0.1605], ["Nb", 0.3004, 0.2787, 0.7844], ["Si", 0.8138, 0.3758, 0.1998], ["O", 0.3392, 0.7709, 0.1343], ["O", 0.3958, 0.6533, 0.4347], ["O", 0.9887, 0.8755, 0.0089], ["O", 0.3654, 0.6294, 0.7601], ["O", 0.8334, 0.1085, 0.2009], ["Si", 0.5135, 0.4141, 0.951], ["O", 0.3395, 0.1794, 0.1257], ["Si", 0.8785, 0.4329, 0.6994], ["Si", 0.0708, 0.2832, 0.5903], ["O", 0.3895, 0.9627, 0.0516], ["O", 0.0088, 0.163, 0.5533], ["O", 0.2971, 0.5767, 0.957], ["O", 0.2322, 0.7553, 0.3237], ["Si", 0.1578, 0.6217, 0.544], ["O", 0.8702, 0.9131, 0.377], ["Si", 0.7498, 0.5095, 0.512], ["O", 0.8467, 0.5198, 0.9767], ["Si", 0.2196, 0.7615, 0.1977], ["O", 0.7954, 0.5167, 0.6382], ["Si", 0.5281, 0.1795, 0.6631], ["Si", 0.5796, 0.3128, 0.4534], ["O", 0.4475, 0.0753, 0.4084], ["O", 0.5093, 0.4377, 0.0814], ["O", 0.8632, 0.3096, 0.3014], ["O", 0.7264, 0.0042, 0.9742], ["Si", 0.1243, 0.1599, 0.9845], ["Si", 0.7728, 0.9301, 0.87], ["O", 0.3434, 0.4133, 0.7264], ["O", 0.6577, 0.6033, 0.4831], ["O", 0.8917, 0.9917, 0.8424], ["O", 0.1683, 0.2772, 0.6854], ["O", 0.6072, 0.225, 0.7634], ["Si", 0.3186, 0.0326, 0.3834], ["O", 0.2083, 0.1994, 0.8903], ["O", 0.5044, 0.5384, 0.8997], ["O", 0.823, 0.1201, 0.4133], ["O", 0.275, 0.404, 0.1278], ["O", 0.6258, 0.1913, 0.0846], ["O", 0.1666, 0.637, 0.1504], ["O", 0.9901, 0.1642, 0.9539], ["O", 0.6087, 0.2112, 0.3636], ["O", 0.4083, 0.3327, 0.9049], ["O", 0.1461, 0.0353, 0.0266], ["O", 0.5703, 0.0525, 0.6365], ["Si", 0.8127, 0.5801, 0.0953], ["Si", 0.9673, 0.6191, 0.4884], ["Si", 0.1419, 0.2195, 0.3762], ["O", 0.9665, 0.3674, 0.6198], ["O", 0.2229, 0.1226, 0.4216], ["O", 0.9827, 0.1431, 0.7446], ["O", 0.4755, 0.5225, 0.5924], ["O", 0.2182, 0.8372, 0.9697], ["O", 0.2095, 0.7484, 0.5424], ["Si", 0.9639, 0.5402, 0.9149], ["Si", 0.5557, 0.089, 0.3296], ["Si", 0.5949, 0.4952, 0.1751], ["Si", 0.348, 0.8337, 0.0209], ["O", 0.4811, 0.3914, 0.4086], ["O", 0.0345, 0.6142, 0.6076], ["O", 0.6966, 0.3848, 0.4819], ["O", 0.5388, 0.2569, 0.5636], ["O", 0.7971, 0.1, 0.653], ["O", 0.7943, 0.3486, 0.7567], ["O", 0.9589, 0.4918, 0.7931], ["O", 0.9201, 0.7464, 0.4879], ["O", 0.7911, 0.1927, 0.886], ["O", 0.124, 0.3138, 0.4752], ["Si", 0.8865, 0.1752, 0.3105], ["Si", 0.9123, 0.125, 0.8518], ["Nb", 0.7609, 0.147, 0.0647], ["Si", 0.6976, 0.0014, 0.6454], ["O", 0.8623, 0.7083, 0.0908], ["O", 0.8319, 0.2961, 0.0901], ["O", 0.0898, 0.597, 0.425], ["O", 0.425, 0.7553, 0.938], ["O", 0.1355, 0.8608, 0.1619], ["O", 0.8714, 0.5006, 0.1839], ["Si", 0.3855, 0.0551, 0.1552], ["Si", 0.7651, 0.9937, 0.4129], ["O", 0.0719, 0.479, 0.9772], ["O", 0.1322, 0.2477, 0.0889], ["Si", 0.9079, 0.7669, 0.9832], ["O", 0.3966, 0.1786, 0.7086], ["Si", 0.9578, 0.8738, 0.4703], ["Si", 0.2093, 0.8238, 0.4384], ["O", 0.085, 0.8808, 0.4259], ["O", 0.2481, 0.5377, 0.5904], ["O", 0.8689, 0.5317, 0.4486], ["O", 0.6408, 0.3669, 0.9202]]}, "run_times": ["r²SCAN and HSE06 on the channel's crystal in our DFT code (4 atoms): 11 s on 16 vCPUs (Intel Xeon).", "melt, quench and vibrations of the glass with PET-MAD, 6 runs (113 atoms): 2,603 to 3,051 s each on 4 vCPUs (AMD EPYC).", "r²SCAN relaxation of the glass in our DFT code, 6 runs (113 atoms): 96 to 999 s each on 16 vCPUs (AMD EPYC, Intel Xeon).", "levels of the glass in our DFT code, once with HSE06 and twice with dielectric-dependent PBE0, 6 runs (113 atoms): 192 to 512 s each on 16 vCPUs (AMD EPYC, Intel Xeon).", "melt and quench of the insulator on the channel with PET-MAD, 10 runs (296 atoms): 634 to 1,875 s each on 16 vCPUs (AMD EPYC, Intel Xeon).", "r²SCAN relaxation of the stack in our DFT code, 10 runs (386 atoms): 375 to 1,312 s each on 16 vCPUs (AMD EPYC, Intel Xeon)."]}